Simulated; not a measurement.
{"step": "Ru(cymene)(chd)* → Ru(cyclo[C(CH(CH3)2)CHCHC(CH2)CHCH])(chd)* + H*", "covered_by": "NH*, 9 in the cell, or 5.7 a nm²", "abbreviations": {"cymene": "p-cymene, C10H14", "chd": "1,3-cyclohexadiene, C6H8"}, "face": "Ru(0001)", "about": "Part of a network of reactions for the thermal atomic layer deposition of Ru on itself. The slab was cut from the crystal at rev-vdW-DF2's lattice (a = 2.711, c = 4.276 Å), and is 6.4 Å thick, with its lowest 50% of atoms held. In rev-vdW-DF2's tests of this slab with Cl, CO and an adatom, a finer k-mesh than the energies' moved an energy of adsorption by up to 0.01 eV (0.5%), a wider cell (where the site was the same) by 0.01 eV (0.6%), and more held layers by 0.07 eV (3.3%), where the percentages are of those energies' mean size.", "method": "Plane-wave PAW DFT in our DFT code. rev-vdW-DF2 made the structures and vibrations, from starts that learned potentials proposed, and r²SCAN+rVV10, optB88-vdW and RPBE are single points on those structures. optB88-vdW is close kin to rev-vdW-DF2, so their agreement shows little. RPBE has no dispersion, so it binds large fragments too weakly, to the slab and to each other. A star marks what is adsorbed. Energies are electronic, with no zero-point energy unless they say so. PET-MAD ran with D3 dispersion. The slab is Ru100, with its lowest 50 atoms held, in a cell of 1.59 nm² by 27.5 Å, with a dipole correction. Its k-mesh is 2×2 shifted for structures and 3×3 shifted for energies, which are extrapolated from a Gaussian smearing of 0.2 eV. Each energy had a search for lower electronic states. rev-vdW-DF2's also tested for a magnet, and the other methods have spin only where it found one. In a bond or a structure the slab's atoms are marked (s) and the layer's (l), and z is from the slab's highest atom under the layer alone. Atoms count as bonded within 1.22 times the sum of their covalent radii plus 0.1 Å, and hollows of different stacking aren't told apart. Wavenumbers are with the slab held still, so by the reduced mass the stretch of a bond to one of its atoms is too low, by up to about half where that atom is much the lighter. The layer is held still too, so the stretch of a heavy atom's bond to one of its light atoms can be several times too low. The layer's copies are spectators, and whatever the equation names is added to them. Every structure has that same count, which stay whole on the slab but are arranged anew, and its energy is taken against the layer alone, as its own search arranged it, which needn't be the lowest way. What is added can squeeze the spectators into the rest of a small cell, which can cost more than on a wide face at this coverage. Only a metal atom that is added, bare or in a complex, may bond to spectators, and not if one of its ligands is their like. Any other bond to one counts as another species, and so as another step. Whether such a layer would form, or last at a process's temperature, isn't tested here. Each reactant and product is at its lowest found, in a cell of its own with the whole layer. But Ru(cymene)(chd)* was sought by landing the free molecule, so a lower form may lie behind a barrier. A path may pass through such a form, and the values still count from the given one.", "the_layer_alone_in_rev-vdW-DF2": {"copies_by_their_bonds": {"N to 3 Ru": 9}}, "search": "The learned potential PET-MAD began 18 scans and 40 guesses with the bonds half made, tried tops in 80 further arrangements of the spectators, and refined the lowest. DFT tried 3 of its lowest paths, and a lower one may exist. Moves between sites, of the spectators too, are taken to be faster than the step.", "known_errors": ["Against 15 barriers of small molecules on Ru, Rh, Ir and NiAl, derived from measurements (three are those of functionals that match molecular beams, one of them RPBE), the mean absolute error was 0.41 eV (46% of the mean size) in rev-vdW-DF2, 0.50 (55%) in r²SCAN+rVV10, 0.35 (39%) in optB88-vdW and 0.16 (18%) in RPBE. On average rev-vdW-DF2 put the 7 from the gas 0.56 eV (77%) too low, the 5 splittings on the surface 0.29 eV (31%) too low and the 3 recombinations 0.28 eV (22%) too high. In rev-vdW-DF2, 29 differences between them of over 0.2 eV (0.87 on average) were 58% off, and 86% had the right sign. So rev-vdW-DF2 missed our pass mark (0.2 eV and 25%, with differences under 50% off and 85% right in sign). RPBE met it. Trends between faces are barely tested. No measured case had a halogen, a precursor or a large ligand, or was on Mo or a silicide.", "In all 26 whole reactions that were checked against tabulated enthalpies (of metal halides, carbonyls and RuO₄), all four methods put the way from the gaseous precursor to the film too far uphill, by a mean 1.6 to 1.9 eV a molecule (47% to 57% of the mean size). Their spread doesn't show this error, and how it's shared among the steps is unknown.", "That check is of clean faces. Among spectators only two values were checked, water's binding among O on Ru and CO's barrier to burning among O on Rh (with 0.44 of a layer, against the measured 0.5), and the mean absolute error was 0.18 eV (20% of the mean size) in rev-vdW-DF2, 0.33 (37%) in r²SCAN+rVV10, 0.18 (21%) in optB88-vdW and 0.27 (30%) in RPBE. These are too few for a pass.", "A lower arrangement may exist. A fragment that is no step's reactant has seldom had such a start.", "Of 161 random states and tops on covered faces, a search twice as long from another seed found one lower by over 0.1 eV for 29 (18%), by 1.12 eV at most, and only a higher one for 25. It found one for 1 of the 2 that had none.", "In 14 random cases with no spin in the narrower cells, VASP's r²SCAN+rVV10 gave the saddles' heights over their two ends within 0.008 eV of this program's on average (1.0% of their mean size), and 0.04 eV at worst."], "outcome": "The top is a saddle that was converged on DFT's forces, with a negative curvature along its mode. DFT relaxations from its two sides gave the structures before and after it. Those could stop at 0.05 eV/Å, so either may be a shelf and no true minimum.", "top_above_the_reactants_eV": {"covered": {"rev-vdW-DF2": 0.63, "r²SCAN+rVV10": 0.52, "optB88-vdW": 0.94, "RPBE": 1.9, "range": "1.38 eV, 138% of their mean size (0.42 eV without RPBE)"}, "clean": {"rev-vdW-DF2": 0.35, "r²SCAN+rVV10": 0.37, "optB88-vdW": 0.42, "RPBE": 0.42}}, "top_above_the_free_molecule_eV": {"covered": {"rev-vdW-DF2": -0.49, "r²SCAN+rVV10": -0.87, "optB88-vdW": -0.45, "RPBE": 2.33, "range": "3.20 eV, 309% of their mean size (0.42 eV without RPBE)", "signs": "differ, but only by RPBE's"}, "clean": {"rev-vdW-DF2": -1.49, "r²SCAN+rVV10": -1.97, "optB88-vdW": -1.34, "RPBE": 1.45}}, "rise_of_the_top_from_the_clean_face_eV": {"rev-vdW-DF2": 1.0, "r²SCAN+rVV10": 1.11, "optB88-vdW": 0.89, "RPBE": 0.88, "range": "0.23 eV, 24% of their mean size (0.22 eV without RPBE)", "signs": "agree"}, "rates": {"about": "By transition-state theory, at kT/h over the highest in free energy of the top and the two sides, with no tunnelling, diffusion or count of equivalent paths. Where two fragments meet, a constant is per site, and is to be multiplied by both coverages. The adsorbate's atoms vibrate harmonically on a rigid slab, with imaginary modes and those under 50 cm⁻¹ raised to that, which understates the entropy of what is loosely bound. They leave out the layer's own vibrations and the entropy of its arrangements. The products apart have no energy here, so no rise to them is counted.", "°C": [200, 300, 400], "forward": {"rev-vdW-DF2_zero_point_change_to_the_top_eV": -0.18, "rev-vdW-DF2_prefactor_over_the_top_at_300_°C_per_s": "3.9e+11", "log10_rate_constant_per_s": {"rev-vdW-DF2": [6.8, 7.7, 8.3], "r²SCAN+rVV10": [8.0, 8.7, 9.1], "optB88-vdW": [3.5, 4.9, 6.0], "RPBE": [-6.8, -3.5, -1.2], "range": [14.8, 12.2, 10.3], "range_without_RPBE": [4.5, 3.8, 3.1]}}, "from_the_gas": {"about": "Of an ideal gas that is trapped at every collision, and then either leaves or takes this step, on 15 sites a nm². It assumes a free way to where the path begins, which may be a ready hole in the layer, so the real chance may be orders of magnitude lower.", "collisions_per_site_and_s_at_10_Pa": [4500.0, 4100.0, 3800.0], "log10_chance_per_collision_if_the_way_in_is_free": {"rev-vdW-DF2": [-0.2, -0.9, -1.6], "r²SCAN+rVV10": [0.0, 0.0, 0.0], "optB88-vdW": [-0.4, -1.2, -1.9], "RPBE": [-29.9, -25.7, -22.7], "range": [29.9, 25.7, 22.7], "range_without_RPBE": [0.4, 1.2, 1.9]}}}, "in_rev-vdW-DF2": {"apart": {"Ru(cymene)(chd)*": "no bond to the slab"}, "along_the_path": {"before": {"eV_against_the_top_on_the_structures_mesh": -0.31, "parting_C2–H5_Å": 1.12, "bonded": "no bond to the slab"}, "top": {"eV_against_the_top_on_the_structures_mesh": 0.0, "parting_C2–H5_Å": 1.4, "bonded": "C to 1 Ru (×3); H to 1 Ru"}, "after": {"eV_against_the_top_on_the_structures_mesh": -0.57, "parting_C2–H5_Å": 2.26, "bonded": "C to 1 Ru (×3); H to 3 Ru"}}, "at_the_top": {"bonds_to_the_slab_Å": {"C2–Ru(s)": [2.3], "H5–Ru(s)": [1.72], "C7–Ru(s)": [2.36], "C24–Ru(s)": [2.32]}, "own_bonds_Å": {"C2–H5": 1.4, "Ru1–C6": 2.3, "C2–C6": 1.48, "Ru1–C7": 2.27, "C6–C7": 1.46, "Ru1–C9": 2.23, "C7–C9": 1.44, "Ru1–C11": 2.26, "C9–C11": 1.44, "C11–C12": 1.52, "C12–C14": 1.53, "C12–C18": 1.53, "Ru1–C22": 2.21, "C11–C22": 1.43, "Ru1–C24": 2.31, "C6–C24": 1.46, "C22–C24": 1.45, "Ru1–C26": 2.13, "Ru1–C28": 2.13, "C26–C28": 1.43, "Ru1–C30": 2.17, "C28–C30": 1.44, "C30–C32": 1.52, "C32–C35": 1.54, "Ru1–C38": 2.16, "C26–C38": 1.43, "C35–C38": 1.52}, "bader_charge_e": -0.25, "bader_charges_e": {"Ru1": 0.63, "C2": -0.1, "C6": -0.1, "C7": -0.18, "C9": -0.1, "C11": -0.09, "C12": 0.06, "C14": 0.02, "C18": 0.02, "C22": -0.12, "C24": -0.18, "C26": -0.11, "C28": -0.11, "C30": -0.11, "C32": 0.06, "C35": 0.06, "C38": -0.11}, "work_function_eV": {"the_layer_alone": 3.68, "with_it": 3.39}, "wavenumbers_cm-1": "779i 33 43 47 57 72 83 92 110 123 127 139 172 201 217 256 266 286 317 323 336 360 370 371 385 397 409 433 438 461 479 513 555 563 595 612 626 667 734 757 783 785 805 823 832 838 843 850 859 869 881 892 906 946 948 976 995 1008 1018 1033 1049 1093 1095 1101 1103 1120 1123 1128 1161 1163 1188 1220 1239 1243 1280 1289 1295 1301 1307 1323 1337 1355 1381 1386 1386 1398 1411 1414 1429 1432 1437 1449 1450 1455 1474 1713 2767 2885 2899 2929 2931 2934 2954 2959 2994 2997 3000 3003 3008 3016 3024 3048 3051 3058 3072 3082 3084", "to_the_nearest_spectators_Å": ["H20–H(l) 2.13", "H16–H(l) 2.15", "H4–H(l) 2.26"], "structure_Å": "Ru1 0.00 0.00 4.10; C2 0.07 -2.61 2.17; H3 0.98 -2.94 2.69; H4 -0.83 -2.99 2.69; H5 0.11 -3.67 1.26; C6 0.03 -1.14 2.09; C7 -1.23 -0.42 2.23; H8 -2.15 -1.00 2.36; C9 -1.26 0.99 2.55; H10 -2.23 1.45 2.69; C11 -0.06 1.77 2.69; C12 -0.10 3.22 3.16; H13 -0.11 3.85 2.24; C14 1.13 3.63 3.96; H15 1.05 4.70 4.22; H16 2.06 3.49 3.40; H17 1.21 3.06 4.90; C18 -1.38 3.55 3.94; H19 -1.47 2.92 4.84; H20 -2.29 3.40 3.33; H21 -1.36 4.60 4.25; C22 1.18 1.06 2.56; H23 2.13 1.57 2.73; C24 1.26 -0.35 2.19; H25 2.20 -0.88 2.37; C26 -0.05 0.63 6.14; H27 -0.33 1.64 6.43; C28 -1.04 -0.38 5.92; H29 -2.11 -0.17 6.03; C30 -0.52 -1.63 5.43; H31 -1.25 -2.36 5.08; C32 0.74 -2.22 6.04; H33 0.50 -2.72 7.00; H34 1.12 -3.02 5.38; C35 1.81 -1.14 6.24; H36 2.71 -1.37 5.65; H37 2.14 -1.10 7.30; C38 1.29 0.22 5.82; H39 2.04 1.02 5.79; Ru(s) 0.05 -2.65 -0.12; Ru(s) -1.35 -0.31 -0.12; Ru(s) 1.43 -0.31 -0.12; H(l) -2.60 5.16 2.17; H(l) 2.71 5.14 2.16; H(l) -2.68 -4.19 2.23"}}, "notes": ["Ru(cymene)(chd)* is bound differently on the clean face (C to 1 Ru (×3); H to 1 Ru), so the two faces' values are of unlike states.", "In RPBE the reactant lies above the free molecule at this structure, so barriers and rates from that state mean little there."], "doubts": ["The barrier to getting through the layer from the gas has no estimate here, and may be what limits this step."], "run_times": ["a search for a fragment's layers with the learned potential PET-MAD (162 atoms): 2,599 s on 16 vCPUs (AMD EPYC).", "anneals by molecular dynamics, and relaxations with a learned potential, and not DFT (118 atoms): 104 s on one shared H100.", "relaxations with a learned potential, and not DFT (118 atoms): 1 s on one shared H100.", "rev-vdW-DF2 relaxation of a slab in our DFT code, 4 runs (118 atoms): 101 to 317 s each on 16 vCPUs (AMD EPYC, Intel Xeon).", "rev-vdW-DF2 single point on a slab in our DFT code, with a search for lower electronic states, 3 runs (118 atoms): 50 to 2,722 s each on 16 vCPUs (AMD EPYC, Intel Xeon).", "a search for a fragment's poses with the learned potential PET-MAD (139 atoms): 688 s on 16 vCPUs (AMD EPYC).", "a search for a step's saddles with the learned potential PET-MAD, 2 runs (139 to 157 atoms): 1,755 to 2,569 s each on 16 vCPUs (AMD EPYC).", "a search for a fragment's poses among spectators with the learned potential PET-MAD (157 atoms): 820 s on 16 vCPUs (AMD EPYC).", "rev-vdW-DF2 search for a saddle and its ends in our DFT code, with the learned potential PET-MAD choosing the steps (157 atoms): 3,699 s on 16 vCPUs (AMD EPYC).", "r²SCAN+rVV10 single point on a slab in our DFT code, with a search for lower electronic states, 2 runs (118 to 157 atoms): 401 to 1,415 s each on 16 vCPUs (AMD EPYC, Intel Xeon).", "optB88-vdW single point on a slab in our DFT code, with a search for lower electronic states, 2 runs (118 to 157 atoms): 131 to 496 s each on 16 vCPUs (AMD EPYC, Intel Xeon).", "RPBE single point on a slab in our DFT code, with a search for lower electronic states, 2 runs (118 to 157 atoms): 74 to 107 s each on 16 vCPUs (AMD EPYC).", "a run of our DFT code that needed more memory (157 atoms): 1,176 s on 16 vCPUs (Intel Xeon).", "rev-vdW-DF2 single point on a slab in our DFT code, with a search for lower electronic states (157 atoms): 568 s on 32 vCPUs (AMD EPYC).", "rev-vdW-DF2 force constants of an adsorbate by finite differences in our DFT code, 7 runs (157 atoms): 1,603 to 6,361 s each on 16 vCPUs (AMD EPYC, Intel Xeon)."]}